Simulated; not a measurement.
{"guest": "Ru", "face": "NbSi₂(10-12)", "about": "Ru in place of Nb, from the face inwards. That bears on whether it gathers at the face of a growing film of NbSi2, or is buried in it. The face was cut from the crystal with a = 4.81, c = 6.61 Å, with Si outermost.", "method": "Plane-wave PAW DFT in VASP 6.6.1, with its usual datasets at 450 eV. rev-vdW-DF2 made the structures, from the proposals of the learned potential PET-MAD. RPBE, BEEF-vdW and r²SCAN+rVV10 are single points on those, with all lengths scaled to each one's own lattice. The face is an ideal one, in a small cell with no other defect, and energies are electronic unless they say otherwise. The slab is Nb24Si52, 10.2 Å thick with its lowest 24 atoms held, in a cell of 1.02 nm² by 23.9 Å. Its k-mesh is 2×2 shifted for structures and 4×3 shifted for energies, which are extrapolated from a Gaussian smearing of 0.2 eV, and have a dipole correction. The slab's runs have no spin, and each state was tested for a magnet from one start in rev-vdW-DF2. As the clean slab relaxed, an atom moved by 0.39 Å from the ideal cut. Against rev-vdW-DF2's, lengths are +0.5% in RPBE, +0.0% in BEEF-vdW, -0.4% in r²SCAN+rVV10. The guest is counted from solid Ru, and the atom that it replaces from solid Nb, which needn't be in equilibrium with this compound.", "search": "One Nb atom was replaced in each of 4 of its planes. At each site, PET-MAD relaxed 32 starts up to 1.5 Å off the site, and DFT the lowest one or two that stayed within 2.4 Å of it and left the other atoms on theirs. Any structure in which whole planes of the film had slid was set aside, even if lower, since these values are for the unfaulted film. The guest may be lower between the atoms, on top of the face, or where a neighbour has filled the site, none of which is sought here, and nor is any barrier.", "known_errors": ["Our check against measurements, mostly quoted ones, had only lone atoms in pure metals, with no halogen and only two on a lattice site. It added the interstitials' zero-point energies. For the deepest H's energy against the enthalpy of solution in the bulk, in 14 cases (H), rev-vdW-DF2 was off by a mean 0.11 eV (24% of their mean size), and by 21% in the changes between them, which met our mark. The first figure is 42% in RPBE, 52% in BEEF-vdW and 23% in r²SCAN+rVV10. For the face's state against the deepest, beside the enthalpy of segregation, in 15 cases (C, S, Si and H), rev-vdW-DF2 was off by a mean 0.29 eV (23% of their mean size), and by 56% in the changes between them, which missed our mark. The first figure is 25% in RPBE, 25% in BEEF-vdW and 30% in r²SCAN+rVV10. Those on a lattice site were off by 0.70 eV (50%) and 0.75 eV (79%), against measurements that we had marked beforehand as weak.", "In random samples, the differences between a case's states and tops moved by a mean 0.01 eV (1% of their mean size) and at most 0.10 eV, in 174 cases, with two more k-points each way in rev-vdW-DF2. Lone atoms' formation energies then moved by a mean 0.01 eV (1% of their mean size) and at most 0.14 eV, in 171 cases. The Bader charges' grid wasn't tested.", "Our DFT code, a second code with its own datasets, differed on the energies between states and tops by a mean 0.02 eV (1% of their mean size) and at most 0.14 eV, in 122 cases, and in r²SCAN+rVV10 by a mean 0.02 eV (1% of their mean size) and at most 0.15 eV, in 122 cases. It didn't repeat the formation energies.", "On lattice sites, a larger slab moved those differences in rev-vdW-DF2 by a mean 0.11 eV (13% of their mean size) and at most 0.53 eV, in 18 cases, and the formation energies by a mean 0.09 eV (5% of their mean size) and at most 0.59 eV, in 20 cases.", "Between the atoms, a larger slab moved those differences in rev-vdW-DF2 by a mean 0.08 eV (4% of their mean size) and at most 0.37 eV, in 9 cases, and the formation energies by a mean 0.05 eV (4% of their mean size) and at most 0.20 eV, in 9 cases.", "With three times the starts, on the same potential, 1 of 119 states and 1 of 15 tops were new or over 0.05 eV lower."], "sites": [{"site_under_the_outermost_atoms_Å": 0.7, "the_guest_lies": "in the site", "formation_energy_eV": {"rev-vdW-DF2": -0.15, "RPBE": -0.2, "BEEF-vdW": -0.25, "r²SCAN+rVV10": -0.18, "range": "0.10 eV, 51% of their mean size", "signs": "agree"}, "energy_over_that_at_4.1_Å_eV": {"rev-vdW-DF2": -0.91, "RPBE": -0.87, "BEEF-vdW": -0.91, "r²SCAN+rVV10": -0.96, "range": "0.09 eV, 10% of their mean size", "signs": "agree"}, "in_rev-vdW-DF2": {"move_off_the_site_Å": 0.26, "height_over_the_clean_face's_outermost_atoms_Å": -1.0, "nearest_neighbours_Å": {"Si": [2.42, 2.45, 2.48, 2.59, 2.62, 2.67, 2.7, 2.74], "Nb": [3.02]}, "bader_charge_e": -0.74, "largest_move_of_a_film_atom_Å": 0.26, "it_and_its_neighbours_Å": "Ru 0.00 0.00 -1.00; Si -1.26 -0.79 -2.91; Si 0.46 2.25 -0.13; Si 1.13 -2.02 -1.91; Si -0.14 2.10 -2.50; Si 2.28 -0.87 -0.07; Si -2.32 -0.91 -0.05; Si 2.41 1.12 -1.49; Si -2.46 1.13 -1.47; Nb 1.18 0.26 -3.77"}}, {"site_under_the_outermost_atoms_Å": 1.2, "the_guest_lies": "in the site", "formation_energy_eV": {"rev-vdW-DF2": 0.14, "RPBE": 0.08, "BEEF-vdW": 0.04, "r²SCAN+rVV10": 0.16, "range": "0.12 eV, 114% of their mean size", "signs": "agree"}, "energy_over_that_at_4.1_Å_eV": {"rev-vdW-DF2": -0.62, "RPBE": -0.59, "BEEF-vdW": -0.62, "r²SCAN+rVV10": -0.61, "range": "0.03 eV, 5% of their mean size", "signs": "agree"}, "in_rev-vdW-DF2": {"move_off_the_site_Å": 0.24, "height_over_the_clean_face's_outermost_atoms_Å": -1.42, "nearest_neighbours_Å": {"Si": [2.44, 2.47, 2.61, 2.62, 2.63, 2.64, 2.68, 2.74], "Nb": [3.03]}, "bader_charge_e": -0.69, "largest_move_of_a_film_atom_Å": 0.16, "it_and_its_neighbours_Å": "Ru 0.00 0.00 -1.42; Si 1.33 -0.90 -3.25; Si -1.16 -1.95 -2.39; Si -2.22 -0.94 -0.42; Si -2.36 1.00 -1.97; Si 0.05 2.18 -2.89; Si -1.09 1.98 -0.04; Si 2.43 1.02 -1.93; Si 2.35 -0.98 -0.41; Nb -1.18 0.23 -4.19"}}, {"site_under_the_outermost_atoms_Å": 3.3, "the_guest_lies": "in the site", "formation_energy_eV": {"rev-vdW-DF2": 0.52, "RPBE": 0.43, "BEEF-vdW": 0.43, "r²SCAN+rVV10": 0.52, "range": "0.09 eV, 19% of their mean size", "signs": "agree"}, "energy_over_that_at_4.1_Å_eV": {"rev-vdW-DF2": -0.23, "RPBE": -0.24, "BEEF-vdW": -0.23, "r²SCAN+rVV10": -0.26, "range": "0.03 eV, 12% of their mean size", "signs": "agree"}, "in_rev-vdW-DF2": {"move_off_the_site_Å": 0.16, "height_over_the_clean_face's_outermost_atoms_Å": -3.43, "nearest_neighbours_Å": {"Si": [2.5, 2.55, 2.55, 2.57, 2.59, 2.66, 2.77, 2.79, 2.94]}, "bader_charge_e": -0.66, "largest_move_of_a_film_atom_Å": 0.26, "it_and_its_neighbours_Å": "Ru 0.00 0.00 -3.43; Si -1.16 -0.82 -5.48; Si 0.05 0.22 -0.89; Si 1.15 -1.99 -4.53; Si 0.01 2.33 -2.34; Si -0.02 2.08 -4.98; Si -2.33 1.05 -4.14; Si 2.32 -1.15 -2.44; Si 2.48 1.06 -4.15; Si -2.49 -1.20 -2.41"}}, {"site_under_the_outermost_atoms_Å": 4.1, "the_guest_lies": "in the site", "formation_energy_eV": {"rev-vdW-DF2": 0.75, "RPBE": 0.67, "BEEF-vdW": 0.66, "r²SCAN+rVV10": 0.77, "range": "0.11 eV, 15% of their mean size", "signs": "agree"}, "in_rev-vdW-DF2": {"move_off_the_site_Å": 0.06, "height_over_the_clean_face's_outermost_atoms_Å": -4.18, "nearest_neighbours_Å": {"Si": [2.57, 2.59, 2.59, 2.6, 2.7, 2.72, 2.74, 2.79, 2.93, 2.94]}, "bader_charge_e": -0.58, "largest_move_of_a_film_atom_Å": 0.09, "it_and_its_neighbours_Å": "Ru 0.00 0.00 -4.18; Si 1.17 1.92 -2.94; Si -0.05 -2.47 -4.95; Si -1.15 0.72 -1.98; Si 0.09 -0.32 -6.76; Si 0.05 2.11 -5.87; Si 2.37 1.04 -5.01; Si -2.32 -1.15 -3.29; Si -2.43 1.07 -5.01; Si 0.02 -2.26 -2.31; Si 2.53 -1.16 -3.25"}}], "run_times": ["rev-vdW-DF2 single points on a crystal at several volumes in VASP, 3 runs (1 to 9 atoms): 370 to 774 s each on 16 vCPUs (AMD EPYC).", "RPBE single points on a crystal at several volumes in VASP, 3 runs (1 to 9 atoms): 25 to 153 s each on 16 vCPUs (AMD EPYC, Intel Xeon).", "BEEF-vdW single points on a crystal at several volumes in VASP, 3 runs (1 to 9 atoms): 380 to 795 s each on 16 vCPUs (AMD EPYC).", "r²SCAN+rVV10 single points on a crystal at several volumes in VASP, 3 runs (1 to 9 atoms): 96 to 637 s each on 16 vCPUs (AMD EPYC).", "a search with the learned potential PET-MAD, 5 runs (76 atoms): 43 to 74 s each on 16 vCPUs (AMD EPYC, Intel Xeon).", "rev-vdW-DF2 relaxation of a slab in VASP, with the learned potential PET-MAD choosing the steps, 8 runs (76 atoms): 623 to 3,210 s each on 16 vCPUs (AMD EPYC).", "rev-vdW-DF2 single point on a slab in VASP, with Bader's charges by critic2, 5 runs (76 atoms): 550 to 1,196 s each on 16 vCPUs (AMD EPYC, Intel Xeon).", "RPBE, BEEF-vdW and r²SCAN+rVV10 single points on a slab in VASP, 5 runs (76 atoms): 2,848 to 7,410 s each on 16 vCPUs (AMD EPYC, Intel Xeon).", "rev-vdW-DF2 test for spin in VASP, 5 runs (76 atoms): 903 to 6,808 s each on 16 vCPUs (AMD EPYC)."]}